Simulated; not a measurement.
{"formula": "NaLiCeBr6", "space_group": "P-31c", "property": "relaxed structure and formation energy", "method": {"name": "r²SCAN+rVV10", "program": "dft", "known_error": "On compounds with a large volume per atom in our tests, it missed measured formation enthalpies by 0.06 eV per atom and volumes by 1.7% on average. Its competing phases and elements may have used any of our builds. Put on one zero, their energies agreed within 0.13 meV per atom in nine of ten, but about one magnetic run in fifty ended in another state."}, "notes": ["A learned potential took the relaxation's first steps, and DFT finished it. No distortion of lower symmetry was looked for, except any that an order of spins or orbitals brings, so the crystal may be unstable against one.", "The hull is built from a list of measured and predicted phases of these elements, in the same method. Most of those were relaxed by a learned potential and then loosely by DFT, which in a few left the potential's cell as it was.", "The formation energy is relative to bcc Na, bcc Li, fcc Ce and solid Br₂.", "Our list of phases has no other structure of this formula, so none was compared.", "r²SCAN leaves the 4f electron of trivalent Ce at the Fermi level, which can make an insulator a metal. A partly filled 4f shell has several states in r²SCAN, and a calculation can end in one that is up to 0.1 eV per atom above the lowest.", "The gap of a halide in r²SCAN+rVV10 is typically 25 to 35% too narrow, by our tests."], "caution": "Some of these results are doubtful; see the notes after them.", "structure": {"cell": {"a": 6.956, "c": 12.896}, "sites": [["Na", "2b", 0, 0, 0], ["Li", "2c", "1/3", "2/3", 0.25], ["Ce", "2d", "2/3", "1/3", 0.25], ["Br", "12i", 0.0062, 0.3531, 0.1279]], "relaxed_in": "r²SCAN+rVV10", "before_relaxation": {"source": "a calculated one from the Alexandria database", "space_group": "P-31c", "cell": {"a": 7.093, "c": 13.35}, "sites": [["Na", "2b", 0, 0, 0], ["Li", "2c", "1/3", "2/3", 0.25], ["Ce", "2d", "2/3", "1/3", 0.25], ["Br", "12i", 0.0026, 0.3542, 0.1312]]}}, "values": {"formation_energy_eV_per_atom": -1.758, "energy_above_hull_meV_per_atom": 4, "cohesive_energy_eV_per_atom": 3.53, "band_gap_eV": 1.4, "gap_is_direct": true, "least_direct_gap_eV": 1.4, "density_g_per_cm3": 3.99, "volume_Å3_per_atom": 30.02, "magnetic_order": "none", "dimensions_of_bonding": 3, "is_polar": false, "nearest_neighbours_Å": {"Li–Br": 2.73, "Ce–Br": 2.78, "Na–Br": 2.94}, "neighbours": {"Na": "6 Br at 2.94 Å [NaBr₆ octahedron]", "Li": "6 Br at 2.73 Å [LiBr₆ octahedron]", "Ce": "6 Br at 2.78 Å [CeBr₆ octahedron, angles 85 to 92°]", "Br": "1 Li at 2.73 Å, 1 Ce at 2.78 Å and 1 Na at 2.94 Å"}, "lowest_mixture_of_other_formulas": [{"formula": "Li2CeBr6", "space_group": "P-31c", "share_of_atoms": 0.5, "formation_energy_eV_per_atom": -1.749, "structure_is_by_analogy": true}, {"formula": "CeBr4", "space_group": "I4_1/a", "share_of_atoms": 0.278, "formation_energy_eV_per_atom": -1.754, "structure_is_by_analogy": true}, {"formula": "NaBr", "space_group": "Fm-3m", "share_of_atoms": 0.222, "formation_energy_eV_per_atom": -1.8, "structure_is_from": "the Materials Project"}], "energy_above_that_mixture_meV_per_atom": 4}, "notes_on_the_results": {"notes": ["Through its 6 Br, Na shares corners with 6 Li and 6 Ce. Through its 6 Br, Li shares edges with 3 Ce, and corners with 6 Na. Through its 6 Br, Ce shares edges with 3 Li, and corners with 6 Na.", "No moments survive from a start with parallel spins.", "The band gap is direct, at M. The conduction bands are as low at Γ, to within 0.01 eV.", "Its Ce comes out tetravalent, with no moment, which is doubtful in a compound without N, O, F or Cl: in our tests Ce was trivalent in all 30 such compounds that had a gap and a measured structure, though most of their formulas ask for that. So the real crystal, if it exists, may have moments on Ce, and then a narrower gap or none, whatever the method's usual error."]}, "run_times": {"relaxation_and_ground_state": ["The learned potential PET-MAD, first guess at the structure, which DFT may not use (18 atoms): 11 s on 4 vCPUs (Intel Xeon).", "r²SCAN+rVV10 single point, 2 runs (18 atoms): 19 s (75 k-points) and 58 s (32 k-points, spin-polarised) on 4 vCPUs (Intel Xeon).", "r²SCAN+rVV10 relaxation (18 atoms, 32 k-points, 5 steps): 13 s on 16 vCPUs (Intel Xeon).", "r²SCAN+rVV10 single point with band energies, 2 runs (18 atoms, 32 k-points): 15 s (bands at 25 k-points) and 18 s (bands at 29 k-points) on 16 vCPUs.", "Together these used 18 vCPU-minutes."]}}